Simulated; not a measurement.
{"formula": "Cs3PbNp3S8", "space_group": "R-3m", "property": "electric field gradients and quadrupole couplings", "method": {"name": "r²SCAN+rVV10", "program": "dft", "known_error": "In our tests on 74 crystals, none a known magnet or with a U, 83 quadrupole couplings lay typically 10% from the measured ones, but small ones can be far off, and in four salts with nearly degenerate d orbitals Fe's Mössbauer splittings were mostly 1.6 to 3 times too large."}, "notes": ["The gradients are for atoms at rest. Vzz is the tensor's principal value of largest size. A coupling is the size of eQVzz/h, for the isotope's tabulated quadrupole moment Q (Stone, IAEA, INDC(NDS)-0833, 2021). A site's number counts its element's sites in the structure's order.", "Spin–orbit coupling is left out, which can move the gradients at and beside Pb and Np. In our tests it moved some heavy elements' by next to nothing, and Bi's in Bi₂Se₃ by over half.", "We haven't compared a gradient at Pb with measurement, so the known error doesn't cover it.", "The gradients are those of the magnetic state, whose order, uneven filling of the orbitals or slight distortion can give a site a gradient or an asymmetry that the structure's symmetry forbids. Where it makes a site's atoms differ, the largest is given. An NQR line leaves out the hyperfine field of that order, which would split it.", "The remaining notes are on the crystal's structure and ground state.", "A partly filled 5f shell has several states in r²SCAN, and a calculation can end in one that is up to 0.1 eV per atom above the lowest, with another gap and another ranking of the magnetic orders.", "The ground state's moments on neptunium are the spins alone, without the orbital moments that spin–orbit coupling brings. The real moments on neptunium, and their order, may be quite different, or they may vanish.", "r²SCAN puts the filled 5f levels of neptunium too high and the empty ones too low, which can close a gap, and then makes its magnetic order unreliable.", "The ground state's two gaps alone don't show whether spin–orbit coupling has inverted the bands.", "r²SCAN+rVV10 can give a metal moments that are too large, or that the real one lacks, and can choose the wrong order."], "caution": "Some of these results are doubtful; see the notes after them.", "structure": {"cell": {"a": 8.255, "c": 23.995}, "sites": [["Cs", "9d", 0.5, 0, 0.5], ["Pb", "3a", 0, 0, 0], ["Np", "9e", 0.5, 0, 0], ["S", "6c", 0, 0, 0.2723], ["S", "18h", 0.1551, 0.8449, 0.6058]], "relaxed_in": "r²SCAN+rVV10", "starting_structure": "a calculated one from the Alexandria database"}, "values": {"sites": {"Cs": {"Vzz_1e21_V_per_m2": -12.4, "asymmetry": 0.79, "isotope": "133Cs", "quadrupole_coupling_size_MHz": 1.03, "highest_NQR_line_MHz": 0.205}, "Pb": {"Vzz_1e21_V_per_m2": 0.43, "asymmetry": 0.0}, "Np": {"Vzz_1e21_V_per_m2": null}, "S1": {"Vzz_1e21_V_per_m2": -0.73, "asymmetry": 0.0, "Vzz_axis": "along c", "isotope": "33S", "quadrupole_coupling_size_MHz": 1.22, "highest_NQR_line_MHz": 0.608}, "S2": {"Vzz_1e21_V_per_m2": 2.06, "asymmetry": 0.22, "Vzz_axis": "towards a neighbouring Pb", "isotope": "33S", "quadrupole_coupling_size_MHz": 3.46, "highest_NQR_line_MHz": 1.74}}}, "ground_state": {"method": "r²SCAN+rVV10", "program": "dft", "energy_above_hull_meV_per_atom": 16, "magnetic_order": "ferromagnetic", "kind_of_order_is_decided_in_this_method": false}, "notes_on_the_results": {"notes": ["In 10²¹ V/m², Vzz comes out as +16.7 (asymmetry 0.33) at Np. That isn't given as a value, since the f shell may be partly filled, and this calculation can't be relied on for which of its orbitals are filled.", "By Löwdin's projections, S1's p orbital along the axis of Vzz holds 1.54 electrons, and the two across it 1.54 each on average; S2's p orbital along the axis of Vzz holds 1.53 electrons, and the two across it 1.55 each on average. These counts move charge from anions to cations, so they compare only between sites with like neighbours, and to about 0.03 electron. In our tests an imbalance of under 0.2 electron followed the gradient poorly.", "At Cs and Pb, a coarser mesh of k-points may change the gradient by up to a quarter, or by 0.04 × 10²¹ V/m² where it is small.", "The remaining notes are on the crystal's structure and ground state.", "The magnetic order is undecided, since the lowest states are too close to rank with confidence.", "The gap depends on the order: in r²SCAN+rVV10 and on the same k-points, another state, with opposed spins and no net moment, has a gap of 0.37 eV."]}, "run_times": {"this_property": ["r²SCAN+rVV10 single point with electric field gradients, 2 runs (15 atoms, spin-polarised): 3.3 min (432 k-points) and 8.3 min (6×6×6 k-mesh) on 16 vCPUs (Intel Xeon).", "r²SCAN+rVV10 single point (15 atoms, 256 k-points, spin-polarised): 1.9 min on 16 vCPUs (Intel Xeon).", "Together these used 3.6 vCPU-hours."]}}